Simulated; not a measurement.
{"formula": "Ni7Si8", "space_group": "P2/m", "property": "surface energy and work function", "of": {"face": "(0 0 1)", "terminations": ["Si, with 2 Ni at 0.84 Å beneath it as cut", "Si, with Ni at 0.28 Å, Ni at 1.10 Å, Si at 1.39 Å, Si at 2.63 Å and Ni at 3.30 Å beneath it as cut"]}, "method": {"name": "r²SCAN on a slab", "program": "dft", "known_error": "In our r²SCAN tests, work functions were 0.2 eV too low on average and up to 0.7 (37 faces of 16 crystals), and five elements' mean surface energies within 21% of measurement; compounds' are untested."}, "notes": ["The slab has no spin, so any moment that Ni would take up at the face is left out.", "The surface stress is rough: in our test on one face of a metal, it went from 0.8 to 1.9 N/m with the mesh and the thickness.", "The cut breaks 29.2 Ni–Si (2.31 to 2.58 Å) and 11.7 Ni–Ni (2.53 to 2.69 Å) bonds per nm², for the two new faces together.", "The slab's two sides differ, so its energy and stress are their means, and any pair of numbers is in the order of the terminations.", "The slab is bare and stoichiometric. A learned potential (PET-OMat) chose its cut and starting positions, from which r²SCAN relaxed it, with its middle held. A reconstruction may have been missed, and no other thickness was tried."], "values": {"mean_surface_energy_J_per_m2": 1.62, "work_function_eV": [4.77, 4.63], "mean_tensile_surface_stress_averaged_over_directions_N_per_m": -0.6, "outer_atoms_move_out_from_slab_middle_A": [{"Si": -0.32}, {"Si": -0.16}]}, "structure": {"cell": {"a": 4.695, "b": 3.648, "c": 10.921, "beta": 101.71}, "sites": [["Ni", "1a", 0, 0, 0], ["Ni", "1d", 0.5, 0, 0], ["Ni", "1f", 0, 0.5, 0.5], ["Ni", "2m", 0.3917, 0, 0.2176], ["Ni", "2n", 0.1303, 0.5, 0.2946], ["Si", "2m", 0.1374, 0, 0.8082], ["Si", "2m", 0.2593, 0, 0.4375], ["Si", "2n", 0.2716, 0.5, 0.0788], ["Si", "2n", 0.3486, 0.5, 0.6783]], "relaxed_in": "r²SCAN", "starting_structure": "a guess, made by putting other elements into another crystal's structure, and relaxing or resizing it with learned potentials", "slab": {"atoms": 15, "thickness_A": 10.7, "surface_cell": {"a": 3.65, "b": 4.7, "gamma": 90.0}}}, "ground_state": {"method": "r²SCAN", "program": "dft", "energy_above_hull_meV_per_atom": 50, "magnetic_order": "none"}, "notes_on_the_results": {"notes": ["Another cut of this face gives 1.57 J/m², as the mean of its two sides."]}, "run_times": {"this_property": ["The learned potential PET-OMat, first guess at the structure, which DFT may not use (15 atoms): 13 s on 4 vCPUs (AMD EPYC).", "The learned potential PET-OMat, screening and relaxations of candidate slabs, 3 runs (at most 112 atoms): from 1.7 min (1 face) to 4.8 min (15 faces) on 16 vCPUs (AMD EPYC), summing to 9.3 min.", "r²SCAN relaxation in a fixed cell, 6 runs (cell with vacuum): from 16 s (15 atoms, 80 k-points, 4 steps) to 4.2 min (90 atoms, 20 k-points, 9 steps) on 16 vCPUs (Intel Xeon), summing to 11 min.", "r²SCAN single point, 11 runs: from 21 s (15 atoms, 180 k-points, cell with vacuum) to 3.6 min (90 atoms, 45 k-points, cell with vacuum) on 16 vCPUs (Intel Xeon), summing to 15 min.", "Together these used 9.3 vCPU-hours.", "These runs were for 6 cuts of its faces together."]}}